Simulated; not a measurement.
{"formula": "SrTh(BO3)2", "space_group": "R-3", "property": "effective masses", "method": {"name": "r²SCAN without spin–orbit coupling or phonons, as the bare bands' conductivity masses, averaged over each edge's carriers at 300 K", "program": "The DFT code and BoltzTraP2 26.3.1"}, "notes": ["A carrier's mass is the harmonic mean over directions.", "The distance to the next band is the least at one k-point, among the states within 0.1 eV of the edge.", "A density-of-states mass gives the effective density of states at 300 K, and can lie under the conductivity mass where a band isn't parabolic.", "In reality an actinide's 5f bands are much changed by spin–orbit coupling and by correlation, which are left out, so the figures for any edge that is made of them are only a rough guide.", "The remaining notes are on the crystal's structure and ground state.", "The gap in r²SCAN is typically 20 to 30% too narrow, by our tests."], "caution": "Some of these results are doubtful; see the notes after them.", "values": {"electron_mass_mₑ": 0.65, "electron_masses_by_direction_mₑ": {"in the ab plane": 0.62, "along c": 0.73}, "electron_density_of_states_mass_mₑ": 0.58, "effective_density_of_conduction_states_at_300_K_per_cm3": 1.1e+19, "conduction_bottom_at": "Γ", "distance_to_the_next_conduction_band_eV": 0.05, "hole_mass_mₑ": 3.7, "hole_masses_by_direction_mₑ": {"in the ab plane": 3.8, "along c": 3.5}, "hole_density_of_states_mass_mₑ": 3.7, "effective_density_of_valence_states_at_300_K_per_cm3": 1.8e+20, "valence_top_at": "Γ", "distance_to_the_next_valence_band_eV": 0.34}, "structure": {"cell": {"a": 5.177, "c": 17.907}, "sites": [["Sr", "3a", 0, 0, 0], ["Th", "3b", 0, 0, 0.5], ["B", "6c", 0, 0, 0.246], ["O", "18f", 0.0224, 0.2768, 0.2457]], "relaxed_in": "r²SCAN", "starting_structure": "a calculated one from the Alexandria database"}, "ground_state": {"method": "r²SCAN", "program": "dft", "energy_above_hull_meV_per_atom": 56, "magnetic_order": "none"}, "notes_on_the_results": {"on_the_method": {"known_error": "We have no test on bands as narrow as its holes', whose masses depend strongly on the functional, and whose real carriers often hop as small polarons."}}, "run_times": {"this_property": ["r²SCAN single point with band energies, 2 runs (10 atoms, 81 k-points): 7 s (bands at 85 k-points) and 14 s (bands at 74 k-points) on 4 vCPUs (Intel Xeon).", "r²SCAN single point with band energies, 3 runs (10 atoms, 81 k-points): from 11 s (bands at 281 k-points) to 18 s (bands at 320 k-points) on 16 vCPUs (Intel Xeon), summing to 43 s.", "BoltzTraP2, band interpolation and Boltzmann transport (10 atoms, 5 bands, 420 irreducible k-points): 9 s on 4 vCPUs (AMD EPYC).", "Together these used 13 vCPU-minutes."]}}